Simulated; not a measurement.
{"formula": "BaGd2ZnO5", "space_group": "Pnma", "property": "the electronic and static permittivities, Born charges and optical vibrations at Γ", "method": {"name": "the dielectric response, starting from the crystal as relaxed in revPBE", "program": "our DFT code", "run_in": "revPBE", "as_run": ["Our DFT code calculated the response to a field and the vibrations at Γ by perturbation theory in revPBE, for the relaxed crystal, in its magnetic order."], "by_quantity": ["birefringence: revPBE, of the electrons alone, at long wavelengths; in size", "refractive index: revPBE, of the electrons alone, at long wavelengths"], "in_general": "Perturbation theory gives the electronic permittivity and, except in most magnets, the Born charges. Where it can't take the ground state's functional, another stands in. Harmonic vibrations give the ions' part. Against measurements, r²SCAN's electronic permittivity was typically 5% off (HSE06's 2%), at worst 31% high or 66% low, and the top frequency 3%. Across 120 crystals, r²SCAN's static permittivity was typically 4% off below 20, and 21% above. Our DFT code gives the electrons' response and force constants. A repeat uses VASP. Our own scripts take slopes where runs give only forces or Berry phases, impose symmetry and sum rules, find the modes, and apply Gonze and Lee's formulas."}, "notes": ["Our DFT code calculated the response to a field and the vibrations at Γ by perturbation theory in revPBE, for the relaxed crystal, in its magnetic order."], "structure": {"cell": {"a": 12.639, "b": 5.846, "c": 7.285}, "sites": [["Ba", "4c", 0.1008, 0.25, 0.0772], ["Gd", "4c", 0.208, 0.25, 0.6164], ["Gd", "4c", 0.4256, 0.25, 0.8977], ["Zn", "4c", 0.3507, 0.25, 0.3074], ["O", "4c", 0.4018, 0.25, 0.5689], ["O", "8d", 0.0663, 0.5035, 0.6638], ["O", "8d", 0.2243, 0.0026, 0.3533]], "relaxed_in": "revPBE", "starting_structure": "a measured one from the Crystallography Open Database"}, "values": {"electronic_permittivity": 4.77, "static_permittivity": 30.3, "refractive_index": 2.184, "birefringence": 0.032, "lowest_optical_vibration_at_Γ_in_cm⁻¹": 38, "highest_vibration_at_Γ_without_the_longitudinal_shift_in_cm⁻¹": 545, "highest_vibration_at_Γ_with_the_longitudinal_shift_in_cm⁻¹": 547}, "notes_on_the_results": {"notes": ["Electronic permittivity ε∞, with the ions held: 4.84 along a, 4.78 along b and 4.70 along c, with a mean of 4.77. Well below the gap and above the vibrations, the mean gives a refractive index of 2.184, and the birefringence is 0.032.", "Born charges in e, as means over directions, with their range over an element's sites: Ba +2.83, Gd +3.84 to +3.95, Zn +2.15, O −2.59 to −2.53.", "Static permittivity, with the ions free and the cell held: 27.5 along a, 36.1 along b and 27.2 along c, with a mean of 30.3. Of the 25.5 that the ions add to the mean, 3.16 comes from the vibration at 62 cm⁻¹ (kinetic energy 65% O and 26% Ba), 2.93 from that at 173 cm⁻¹ (82% O and 15% Zn) and 2.39 from that at 252 cm⁻¹ (72% O and 25% Zn). The lowest vibration that adds 0.1 or more is at 55 cm⁻¹ (71% Ba and 24% Gd), and adds 0.72. The polar vibrations' mean frequency, weighted by what each adds and taken over inverse squares, is 105 cm⁻¹.", "Optical vibrations at Γ, without the longitudinal shift, run from 38 to 545 cm⁻¹, and number 105. The lowest one's kinetic energy is 51% Gd, 27% O and 15% Ba, and the highest one's 99% O. With the field that a long polar wave brings, the highest frequency in any direction is 547 cm⁻¹."]}, "run_times": {"this_calculation": ["Our DFT code, revPBE DFPT Γ-point phonons, permittivity and Born charges with their ground state (36 atoms, 36 k-points, 144-point k-mesh for the field's response in a reduced basis, spin-polarised): 48 min on 16 vCPUs (AMD EPYC)."]}}